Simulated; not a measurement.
{"material": "Ge/GaP₀.₇₅Sb₀.₂₅ on Ge(110)", "family": "junctions between semiconductors of different families", "design": {"substrate": "Ge", "face": "110", "first": "Ge", "second": "GaP0.75Sb0.25"}, "junction": "Ge/GaP₀.₇₅Sb₀.₂₅ on Ge(110)", "substrate": "Ge", "face": "110", "method": "VASP. Each layer is strained to the substrate's lattice and relaxed in r²SCAN+rVV10. Its band edges are HSE06's, plus the shift that spin–orbit coupling gives the valence edge in r²SCAN. A superlattice of the two, relaxed in r²SCAN, lines them up. An alloy's conduction edge is the centre of its lowest unfolded valley. Its valence edge comes from the centre of its cell's three top levels, split again by the standard three-band formula, with its parents' calculated splitting under this strain and the cell's own strength of spin–orbit coupling.", "check_against_measurements": {"summary": "Against 14 measured junctions between families, the barrier for holes missed by 0.38 eV on average and by up to 0.75. Ten have germanium or its tin alloy as one side, six of them from one laboratory, and all ten steps came out too large in size. Only two join a III–V to a II–VI, and both came out about 0.2 eV too small. The other two, with silicon and copper chloride, came out 0.6 eV too small, and silicon-rich layers were left out of these rules after that was seen. Ten were measured on (001), where the offset depends on the interface's make-up, and all were calculated on (110). Barriers for electrons missed by 0.34 on average, their changes were no better than predicting none, and the gaps weren't scored.", "properties": {"barrier for holes": {"bar": "missed, with values 0.38 eV off on average against a bar of 0.34, though its error in a change is 0.17 where predicting no change has 0.49", "least_change_taken_as_resolved": "0.65 eV"}}, "failed": {"barrier for electrons": "an error in a change of 0.34 eV, against a bar of 0.17 and 0.33 for predicting no change"}}, "limits": "The atoms are at rest and the interfaces abrupt. Each layer is taken as coherent and uniform, whether or not it could be grown so. This method's gaps are mostly too small, by up to about 0.3 eV in cubic III–V compounds, 0.5 in cubic II–VI ones and 0.9 in ZnO, so it can close a narrow gap that is really open. Real interfaces between families mix and dope each other, which is left out. Against the centre of the top levels in cells of 256 atoms, in r²SCAN without spin–orbit coupling, an alloy's valence edge was mostly within 0.04 eV, but up to 0.12 too low in alloys of very unlike anions, whose highest, partly localised level lay up to 0.18 above it. The small cell also mixes the valleys, so the conduction edge can lie 0.3 eV above the cell's lowest level, and is then uncertain by about 0.1.", "definition": "A barrier is the step in energy that a carrier meets in passing from the first layer into the second, as the mean of the superlattice's two interfaces. For electrons it is the second layer's conduction edge less the first's, and for holes the first layer's valence edge less the second's.", "barriers_eV": {"HSE06": {"electrons": 0.3, "holes": 0.504}, "HSE06 with spin–orbit coupling": {"electrons": 0.3, "holes": 0.513}}, "alignment_as_calculated": "of type I, with both carriers in the first layer, though its smaller barrier is near enough to zero for the method's error to change the type", "first_layer": {"material": "Ge", "cell": "four atoms", "unstrained_a_by_Vegards_law_A": 5.65, "mean_strain_in_plane_percent": 0.0, "strain_along_growth_axis_percent": -0.0, "mean_tensile_stress_in_plane_GPa": -0.1, "mean_bond_lengths_A": {"Ge–Ge": 2.447}, "band_gap_eV": {"HSE06": 0.812, "HSE06 with spin–orbit coupling": 0.716}, "HSE06_valleys_above_conduction_edge_eV": {"L": [-0.0, -0.0, 0.0, 0.0], "Γ": [0.09], "Δ": [0.24, 0.24, 0.24], "X": [0.44, 0.44, 0.44]}, "r2SCAN_splitting_of_top_two_valence_bands_eV": 0.0, "structure_before_relaxing": {"cell_A": [[3.995, 0.0, 0.0], [0.0, 5.65, 0.0], [0.0, 0.0, 3.995]], "symbols": ["Ge", "Ge", "Ge", "Ge"], "positions_A": [[0.0, 0.0, 0.999], [0.0, 1.412, 2.996], [1.998, 2.825, 2.996], [1.998, 4.238, 0.999]]}, "structure_after_relaxing": {"cell_A": [[3.995, 0.0, 0.0], [0.0, 5.65, 0.0], [0.0, 0.0, 3.995]], "symbols": ["Ge", "Ge", "Ge", "Ge"], "positions_A": [[0.0, 0.0, 0.999], [0.0, 1.412, 2.996], [1.998, 2.825, 2.996], [1.998, 4.238, 0.999]]}}, "second_layer": {"material": "GaP0.75Sb0.25", "cell": "one special quasirandom structure of 32 atoms", "unstrained_a_by_Vegards_law_A": 5.604, "mean_strain_in_plane_percent": 0.82, "strain_along_growth_axis_percent": -0.4, "mean_tensile_stress_in_plane_GPa": 1.5, "mean_bond_lengths_A": {"Ga–P": 2.392, "Ga–Sb": 2.585}, "band_gap_eV": {"HSE06": 1.617, "HSE06 with spin–orbit coupling": 1.53}, "HSE06_valleys_above_conduction_edge_eV": {"L": [0.02, 0.0, 0.14, 0.15], "Δ": [0.11, 0.08, 0.06], "Γ": [0.07], "X": [0.18, 0.14, 0.09]}, "splitting_of_top_two_valence_bands_from_its_parents_under_this_strain_eV": 0.063, "small_cells_own_highest_level_above_the_valence_edge_eV": 0.113, "structure_before_relaxing": {"cell_A": [[7.99, 0.0, 0.0], [0.0, 11.3, 0.0], [0.0, 0.0, 7.886]], "symbols": ["Ga", "P", "Ga", "P", "Ga", "P", "Ga", "P", "Ga", "P", "Ga", "P", "Ga", "Sb", "Ga", "P", "Ga", "P", "Ga", "P", "Ga", "Sb", "Ga", "Sb", "Ga", "P", "Ga", "P", "Ga", "Sb", "Ga", "P"], "positions_A": [[0.0, 0.0, 0.986], [0.0, 1.412, 2.957], [1.998, 2.825, 2.957], [1.998, 4.238, 0.986], [0.0, 0.0, 4.929], [0.0, 1.412, 6.901], [1.998, 2.825, 6.901], [1.998, 4.238, 4.929], [0.0, 5.65, 0.986], [0.0, 7.062, 2.957], [1.998, 8.475, 2.957], [1.998, 9.888, 0.986], [0.0, 5.65, 4.929], [0.0, 7.062, 6.901], [1.998, 8.475, 6.901], [1.998, 9.888, 4.929], [3.995, 0.0, 0.986], [3.995, 1.412, 2.957], [5.993, 2.825, 2.957], [5.993, 4.238, 0.986], [3.995, 0.0, 4.929], [3.995, 1.412, 6.901], [5.993, 2.825, 6.901], [5.993, 4.238, 4.929], [3.995, 5.65, 0.986], [3.995, 7.062, 2.957], [5.993, 8.475, 2.957], [5.993, 9.888, 0.986], [3.995, 5.65, 4.929], [3.995, 7.062, 6.901], [5.993, 8.475, 6.901], [5.993, 9.888, 4.929]]}, "structure_after_relaxing": {"cell_A": [[7.99, 0.0, 0.0], [0.0, 11.3, 0.0], [0.0, 0.0, 7.893]], "symbols": ["Ga", "P", "Ga", "P", "Ga", "P", "Ga", "P", "Ga", "P", "Ga", "P", "Ga", "Sb", "Ga", "P", "Ga", "P", "Ga", "P", "Ga", "Sb", "Ga", "Sb", "Ga", "P", "Ga", "P", "Ga", "Sb", "Ga", "P"], "positions_A": [[0.024, 0.002, 1.021], [0.018, 1.382, 2.941], [1.989, 2.753, 2.949], [1.974, 4.201, 1.051], [0.002, 0.029, 4.901], [0.032, 1.386, 6.932], [1.879, 2.92, 6.909], [1.964, 4.203, 4.861], [0.003, 5.562, 1.141], [0.022, 7.102, 2.926], [1.977, 8.467, 2.932], [1.978, 9.933, 1.057], [0.13, 5.681, 4.77], [0.021, 7.1, 6.926], [1.995, 8.738, 6.927], [1.98, 9.929, 4.864], [3.978, -0.109, 1.128], [3.973, 1.374, 2.933], [5.992, 2.64, 2.863], [6.018, 4.192, 1.084], [3.997, -0.078, 4.781], [3.986, 1.389, 6.921], [6.14, 2.818, 7.062], [6.005, 4.215, 4.894], [3.992, 5.534, 1.112], [3.969, 7.087, 2.929], [6.012, 8.442, 2.954], [6.013, 9.925, 1.047], [3.846, 5.649, 4.796], [3.97, 7.104, 6.925], [5.992, 8.701, 6.896], [6.013, 9.93, 4.859]]}}, "superlattice_before_relaxing": {"cell_A": [[7.99, 0.0, 0.0], [0.0, 11.3, 0.0], [0.0, 0.0, 31.767]], "symbols": ["Ge", "Ge", "Ge", "Ge", "Ge", "Ge", "Ge", "Ge", "Ge", "Ge", "Ge", "Ge", "Ge", "Ge", "Ge", "Ge", "Ge", "Ge", "Ge", "Ge", "Ge", "Ge", "Ge", "Ge", "Ge", "Ge", "Ge", "Ge", "Ge", "Ge", "Ge", "Ge", "Ge", "Ge", "Ge", "Ge", "Ge", "Ge", "Ge", "Ge", "Ge", "Ge", "Ge", "Ge", "Ge", "Ge", "Ge", "Ge", "Ge", "Ge", "Ge", "Ge", "Ge", "Ge", "Ge", "Ge", "Ge", "Ge", "Ge", "Ge", "Ge", "Ge", "Ge", "Ge", "Ga", "P", "Ga", "P", "Ga", "P", "Ga", "P", "Ga", "P", "Ga", "P", "Ga", "Sb", "Ga", "P", "Ga", "P", "Ga", "P", "Ga", "Sb", "Ga", "Sb", "Ga", "P", "Ga", "P", "Ga", "Sb", "Ga", "P", "Ga", "P", "Ga", "P", "Ga", "P", "Ga", "P", "Ga", "P", "Ga", "P", "Ga", "Sb", "Ga", "P", "Ga", "P", "Ga", "P", "Ga", "Sb", "Ga", "Sb", "Ga", "P", "Ga", "P", "Ga", "Sb", "Ga", "P"], "positions_A": [[7.99, 0.0, 0.999], [7.99, 1.412, 2.996], [1.998, 2.825, 2.996], [1.998, 4.238, 0.999], [7.99, 0.0, 4.994], [7.99, 1.412, 6.992], [1.998, 2.825, 6.992], [1.998, 4.238, 4.994], [7.99, 0.0, 8.989], [7.99, 1.412, 10.987], [1.998, 2.825, 10.987], [1.998, 4.238, 8.989], [7.99, 0.0, 12.984], [7.99, 1.412, 14.982], [1.998, 2.825, 14.982], [1.998, 4.238, 12.984], [7.99, 5.65, 0.999], [7.99, 7.062, 2.996], [1.998, 8.475, 2.996], [1.998, 9.888, 0.999], [7.99, 5.65, 4.994], [7.99, 7.062, 6.992], [1.998, 8.475, 6.992], [1.998, 9.888, 4.994], [7.99, 5.65, 8.989], [7.99, 7.062, 10.987], [1.998, 8.475, 10.987], [1.998, 9.888, 8.989], [7.99, 5.65, 12.984], [7.99, 7.062, 14.982], [1.998, 8.475, 14.982], [1.998, 9.888, 12.984], [3.995, 0.0, 0.999], [3.995, 1.412, 2.996], [5.993, 2.825, 2.996], [5.993, 4.238, 0.999], [3.995, 0.0, 4.994], [3.995, 1.412, 6.992], [5.993, 2.825, 6.992], [5.993, 4.238, 4.994], [3.995, 0.0, 8.989], [3.995, 1.412, 10.987], [5.993, 2.825, 10.987], [5.993, 4.238, 8.989], [3.995, 0.0, 12.984], [3.995, 1.412, 14.982], [5.993, 2.825, 14.982], [5.993, 4.238, 12.984], [3.995, 5.65, 0.999], [3.995, 7.062, 2.996], [5.993, 8.475, 2.996], [5.993, 9.888, 0.999], [3.995, 5.65, 4.994], [3.995, 7.062, 6.992], [5.993, 8.475, 6.992], [5.993, 9.888, 4.994], [3.995, 5.65, 8.989], [3.995, 7.062, 10.987], [5.993, 8.475, 10.987], [5.993, 9.888, 8.989], [3.995, 5.65, 12.984], [3.995, 7.062, 14.982], [5.993, 8.475, 14.982], [5.993, 9.888, 12.984], [0.024, 0.002, 17.001], [0.018, 1.382, 18.921], [1.989, 2.753, 18.93], [1.974, 4.201, 17.032], [0.002, 0.029, 20.882], [0.032, 1.386, 22.913], [1.879, 2.92, 22.89], [1.964, 4.203, 20.842], [0.003, 5.562, 17.122], [0.022, 7.102, 18.907], [1.977, 8.467, 18.912], [1.978, 9.933, 17.038], [0.13, 5.681, 20.75], [0.021, 7.1, 22.907], [1.995, 8.738, 22.907], [1.98, 9.929, 20.844], [3.978, 11.191, 17.108], [3.973, 1.374, 18.914], [5.992, 2.64, 18.844], [6.018, 4.192, 17.065], [3.997, 11.222, 20.761], [3.986, 1.389, 22.901], [6.14, 2.818, 23.042], [6.005, 4.215, 20.875], [3.992, 5.534, 17.092], [3.969, 7.087, 18.91], [6.012, 8.442, 18.935], [6.013, 9.925, 17.028], [3.846, 5.649, 20.776], [3.97, 7.104, 22.906], [5.992, 8.701, 22.876], [6.013, 9.93, 20.839], [0.024, 0.002, 24.894], [0.018, 1.382, 26.814], [1.989, 2.753, 26.823], [1.974, 4.201, 24.925], [0.002, 0.029, 28.775], [0.032, 1.386, 30.806], [1.879, 2.92, 30.783], [1.964, 4.203, 28.735], [0.003, 5.562, 25.015], [0.022, 7.102, 26.8], [1.977, 8.467, 26.806], [1.978, 9.933, 24.931], [0.13, 5.681, 28.643], [0.021, 7.1, 30.8], [1.995, 8.738, 30.801], [1.98, 9.929, 28.738], [3.978, 11.191, 25.001], [3.973, 1.374, 26.807], [5.992, 2.64, 26.737], [6.018, 4.192, 24.958], [3.997, 11.222, 28.654], [3.986, 1.389, 30.795], [6.14, 2.818, 30.935], [6.005, 4.215, 28.768], [3.992, 5.534, 24.986], [3.969, 7.087, 26.803], [6.012, 8.442, 26.828], [6.013, 9.925, 24.921], [3.846, 5.649, 28.67], [3.97, 7.104, 30.799], [5.992, 8.701, 30.77], [6.013, 9.93, 28.733]]}, "superlattice_after_relaxing": {"cell_A": [[7.99, 0.0, 0.0], [0.0, 11.3, 0.0], [0.0, 0.0, 31.767]], "symbols": ["Ge", "Ge", "Ge", "Ge", "Ge", "Ge", "Ge", "Ge", "Ge", "Ge", "Ge", "Ge", "Ge", "Ge", "Ge", "Ge", "Ge", "Ge", "Ge", "Ge", "Ge", "Ge", "Ge", "Ge", "Ge", "Ge", "Ge", "Ge", "Ge", "Ge", "Ge", "Ge", "Ge", "Ge", "Ge", "Ge", "Ge", "Ge", "Ge", "Ge", "Ge", "Ge", "Ge", "Ge", "Ge", "Ge", "Ge", "Ge", "Ge", "Ge", "Ge", "Ge", "Ge", "Ge", "Ge", "Ge", "Ge", "Ge", "Ge", "Ge", "Ge", "Ge", "Ge", "Ge", "Ga", "P", "Ga", "P", "Ga", "P", "Ga", "P", "Ga", "P", "Ga", "P", "Ga", "Sb", "Ga", "P", "Ga", "P", "Ga", "P", "Ga", "Sb", "Ga", "Sb", "Ga", "P", "Ga", "P", "Ga", "Sb", "Ga", "P", "Ga", "P", "Ga", "P", "Ga", "P", "Ga", "P", "Ga", "P", "Ga", "P", "Ga", "Sb", "Ga", "P", "Ga", "P", "Ga", "P", "Ga", "Sb", "Ga", "Sb", "Ga", "P", "Ga", "P", "Ga", "Sb", "Ga", "P"], "positions_A": [[8.003, 0.116, 1.01], [7.987, 1.519, 3.028], [1.998, 2.911, 3.042], [1.965, 4.236, 0.986], [7.993, 0.065, 5.008], [7.993, 1.49, 7.014], [2.0, 2.909, 7.042], [2.003, 4.33, 5.041], [7.992, 0.087, 9.026], [7.991, 1.49, 11.032], [1.998, 2.906, 11.061], [1.997, 4.317, 9.052], [7.992, 0.095, 13.043], [7.984, 1.433, 15.09], [1.998, 2.862, 15.059], [1.997, 4.322, 13.069], [7.994, 5.666, 1.164], [7.988, 7.15, 3.086], [1.989, 8.55, 3.022], [1.98, 9.976, 1.031], [7.991, 5.734, 5.072], [7.993, 7.15, 7.057], [1.998, 8.562, 7.051], [2.005, 9.955, 5.034], [7.991, 5.732, 9.044], [7.992, 7.146, 11.032], [1.997, 8.561, 11.055], [1.997, 9.973, 9.051], [7.989, 5.742, 13.023], [7.984, 7.069, 15.062], [1.995, 8.492, 15.039], [1.997, 9.97, 13.066], [3.992, 0.008, 1.192], [4.002, 1.516, 3.095], [5.996, 2.921, 3.102], [6.028, 4.231, 1.059], [3.995, 0.078, 5.062], [3.995, 1.493, 7.053], [5.993, 2.905, 7.06], [5.99, 4.333, 5.082], [3.994, 0.083, 9.043], [3.994, 1.491, 11.032], [5.993, 2.902, 11.052], [5.995, 4.316, 9.057], [3.993, 0.094, 13.03], [4.001, 1.435, 15.061], [5.992, 2.874, 15.017], [5.993, 4.325, 13.041], [3.995, 5.604, 1.106], [4.002, 7.14, 3.021], [6.006, 8.567, 2.997], [6.015, 9.97, 0.974], [3.998, 5.751, 5.044], [3.995, 7.152, 7.046], [5.995, 8.561, 7.044], [5.989, 9.958, 5.024], [3.996, 5.731, 9.037], [3.994, 7.145, 11.03], [5.994, 8.56, 11.06], [5.994, 9.973, 9.05], [3.996, 5.742, 13.028], [3.999, 7.072, 15.071], [5.992, 8.507, 15.057], [5.992, 9.974, 13.072], [0.007, -0.121, 16.989], [0.02, 1.288, 18.893], [1.992, 2.677, 18.889], [1.999, 4.183, 17.029], [-0.0, -0.034, 20.861], [0.031, 1.313, 22.882], [1.877, 2.842, 22.843], [1.959, 4.12, 20.8], [-0.001, 5.552, 16.971], [0.026, 7.026, 18.84], [1.989, 8.394, 18.889], [2.0, 9.825, 16.985], [0.13, 5.602, 20.683], [0.02, 7.021, 22.846], [1.997, 8.658, 22.849], [1.976, 9.867, 20.802], [3.986, 11.182, 16.941], [3.969, 1.284, 18.834], [5.991, 2.557, 18.748], [5.989, 4.167, 16.989], [3.997, 11.152, 20.703], [3.986, 1.317, 22.848], [6.141, 2.744, 22.974], [6.008, 4.129, 20.79], [3.994, 5.565, 16.993], [3.966, 7.015, 18.891], [6.001, 8.351, 18.933], [5.988, 9.817, 17.03], [3.843, 5.555, 20.731], [3.971, 7.021, 22.855], [5.99, 8.621, 22.824], [6.014, 9.863, 20.804], [0.02, -0.081, 24.848], [0.016, 1.307, 26.76], [1.988, 2.675, 26.745], [1.973, 4.128, 24.862], [0.002, -0.072, 28.701], [0.036, 1.328, 30.711], [1.861, 2.88, 30.701], [1.963, 4.117, 28.645], [0.002, 5.487, 24.96], [0.021, 7.018, 26.757], [1.979, 8.38, 26.731], [1.978, 9.852, 24.868], [0.127, 5.585, 28.602], [0.029, 7.081, 30.73], [2.0, 8.73, 30.729], [1.981, 9.846, 28.641], [3.979, 11.114, 24.95], [3.973, 1.3, 26.761], [5.992, 2.568, 26.672], [6.018, 4.118, 24.89], [3.995, 11.132, 28.607], [3.981, 1.352, 30.737], [6.155, 2.749, 30.903], [6.001, 4.125, 28.717], [3.991, 5.457, 24.936], [3.97, 7.001, 26.758], [6.01, 8.356, 26.751], [6.011, 9.843, 24.858], [3.842, 5.552, 28.623], [3.964, 7.077, 30.717], [5.99, 8.668, 30.679], [6.011, 9.846, 28.631]]}, "run_times": ["r²SCAN+rVV10 relaxation of a strained layer in VASP, 2 runs (4 to 32 atoms): 65 to 1,351 s each on 16 vCPUs (AMD EPYC, Intel Xeon).", "r²SCAN and HSE06 levels of a strained layer in VASP, 2 runs (4 to 32 atoms): 246 to 2,343 s each on 16 vCPUs (AMD EPYC, Intel Xeon).", "r²SCAN levels of a strained layer, without and with spin–orbit coupling, in VASP, 2 runs (4 to 32 atoms): 62 to 525 s each on 16 vCPUs (AMD EPYC, Intel Xeon).", "r²SCAN relaxation of the superlattice in VASP (128 atoms): 2,543 s on 60 vCPUs (AMD EPYC)."]}